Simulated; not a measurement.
{"formula": "Ni21Sn2B6", "space_group": "Fm-3m", "property": "orbital make-up of the electronic states", "method": {"name": "r²SCAN, with Löwdin's projections of the states", "program": "our DFT code", "known_error": "In our tests on 61 crystals, our DFT code and VASP agreed within 0.05 eV on a centre and 1 point on a share nine times in ten, but another choice of orbitals often changes a share by 10 to 60% of itself, and typically moves a centre by 0.1 eV, or by 0.3 for an early metal's d and 0.7 for a metal's p."}, "notes": ["Our DFT code projects the states on free atoms' orbitals, made orthogonal by Löwdin's method, and our own script averages over energy, so counts and shares are approximate.", "A shell's centre is the mean energy of the middle 80% of its filled states, over all its element's atoms, and its marks are the means around their 10% and 90% points. Its count includes its share of the bonds, so a formally empty shell has one too.", "Energies are from the Fermi level, and states are counted down to −12 eV, or −17 for Sn 5s, Sn 5p and B 2p. A shell may have gaps between its marks, so its centre is a mean and needn't be a level. Weight in a distant band can pull a mark far out, and the centre too.", "Densities of states are of both spins, and are converged to about 5%, except beside narrow peaks and in dips. Those at the Fermi level are averaged over about 0.1 eV, so beside a steep edge they take in its tail.", "The rest of the states lies in shells that aren't named, such as most elements' outer s, or in no orbital, as between the atoms. Most metals' empty p shells aren't projected on, so their neighbours' counts and shares take in part of that weight.", "These states are calculated without spin–orbit coupling, which would split Sn 5p.", "The remaining notes are on the crystal's structure and ground state.", "r²SCAN can give a metal moments that are too large, or that the real one lacks, and can choose the wrong order."], "values": {"filled_shells": {"Ni 3d": {"electrons_per_atom": 8.8, "centre_eV": -2.19, "lower_mark_eV": -4.3, "upper_mark_eV": -0.6}, "Sn 5s": {"electrons_per_atom": 1.4, "centre_eV": -8.84, "lower_mark_eV": -10.8, "upper_mark_eV": -4.6}, "Sn 5p": {"electrons_per_atom": 3.0, "centre_eV": -4.56, "lower_mark_eV": -7.1, "upper_mark_eV": -1.8}, "B 2p": {"electrons_per_atom": 2.8, "centre_eV": -4.8, "lower_mark_eV": -6.8, "upper_mark_eV": -2.3}}, "states_at_the_fermi_level_per_eV_per_atom": 0.55, "mean_states_per_eV_per_atom_in_ranges_from_the_fermi_level": {"−1.5 to 0 eV": 1.56, "−0.3 to 0 eV": 0.67, "0 to 0.3 eV": 0.54, "0 to 1.5 eV": 0.39}, "shares_at_the_fermi_level_percent": {"Ni 3d": 82, "B 2p": 7, "Sn 5p": 3, "Sn 5s": 1, "the rest": 7}, "states_at_the_fermi_level_per_eV_per_atom_of_its_element": {"Ni 3d": 0.62, "Sn 5s": 0.051, "Sn 5p": 0.24, "B 2p": 0.19}}, "structure": {"cell": {"a": 10.486}, "sites": [["Ni", "4a", 0, 0, 0], ["Ni", "32f", 0.3853, 0.3853, 0.3853], ["Ni", "48h", 0, 0.1681, 0.1681], ["Sn", "8c", 0.25, 0.25, 0.25], ["B", "24e", 0.2724, 0, 0]], "relaxed_in": "r²SCAN", "starting_structure": "a calculated one from the Materials Project"}, "ground_state": {"method": "r²SCAN", "program": "our DFT code", "energy_above_hull_meV_per_atom": 0, "magnetic_order": "ferromagnetic"}, "notes_on_the_results": {"notes": ["Within 1.5 eV of the Fermi level the density of states, per eV and atom and averaged over about 0.1 eV, is highest (2.59) at −1.25 eV. Within 1.5 eV of the Fermi level it is lowest (0.14) at the upper end of that range."]}, "run_times": {"this_property": ["Our DFT code, r²SCAN single point with density of states, 2 runs (29 atoms, 11×11×11 k-mesh for the density of states, spin-polarised): 94 s (6×6×6 k-mesh) and 3.8 min (9×9×9 k-mesh) on 16 vCPUs (AMD EPYC)."]}}